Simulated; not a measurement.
{"formula": "GeNb(PO4)3", "space_group": "R3c", "property": "lattice thermal conductivity", "of": {"temperature_K": 300}, "method": {"name": "harmonic phonons by finite displacements in r²SCAN", "program": "Our DFT code for the forces and phonopy 4.13 for the interpolation, with our own scripts for the force constants and sums", "known_error": "In our tests of r²SCAN, 11 of 136 crystals with a measured structure had an imaginary mode, and in 7 crystals whose lowest mode was at 20i to 73i cm⁻¹, VASP's lay within 9 cm⁻¹ of it."}, "notes": ["The remaining notes are on the crystal's structure and ground state.", "In a wide-gap oxide of Ti, V, Nb, Ta, Mo or W, the gap in r²SCAN is typically 0 to 15% below the measured edge of absorption, by our tests."], "caution": "Some of these results are doubtful; see the notes after them.", "structure": {"cell": {"a": 8.474, "c": 21.699}, "sites": [["Ge", "6a", 0, 0, -0.0007], ["Nb", "6a", 0, 0, 0.2169], ["P", "18b", 0.0231, 0.2924, 0.104], ["O", "18b", 0.0166, 0.2045, 0.7625], ["O", "18b", 0.0523, 0.2049, 0.0472], ["O", "18b", 0.1606, 0.4732, 0.828], ["O", "18b", 0.193, 0.4747, 0.1131]], "relaxed_in": "r²SCAN", "starting_structure": "a calculated one from the Materials Project"}, "values": {"conductivity_W_per_m_K": null}, "ground_state": {"method": "r²SCAN", "program": "our DFT code", "energy_above_hull_meV_per_atom": 1, "magnetic_order": "none"}, "notes_on_the_results": {"notes": ["No conductivity was calculated, since the Boltzmann equation needs every phonon to be real.", "There are imaginary modes at 2 of the 4 wavevectors that were calculated. The lowest calculated mode is 41i cm⁻¹ at Γ. It has 97% of its kinetic energy on O, and moves the atoms mostly perpendicular to c. O moves furthest. So the crystal would distort at 0 K, unless zero-point motion prevents it. Heat can make such a structure stable, which harmonic phonons can't show."]}, "run_times": {"this_property": ["Our DFT code, r²SCAN single point (34 atoms, 32 k-points): 30 s on 4 vCPUs (AMD EPYC).", "Our DFT code, r²SCAN single point, 153 runs: from 12 s (34 atoms, 32 k-points) to 35 s (68 atoms, 16 k-points) on 16 vCPUs (AMD EPYC), summing to 57 min.", "Our DFT code, r²SCAN DFPT permittivity and Born charges with their ground state (34 atoms, 3×3×3 k-mesh, further k-points of its own for the field's response): 5 s on one H100 GPU.", "phonopy, phonon spectrum and thermal properties from given force constants (34 atoms): 10 s on 4 vCPUs (AMD EPYC).", "phonopy, phonon density of states from given force constants (34 atoms): 5 s on 4 vCPUs (AMD EPYC).", "Together these used 15 vCPU-hours and 5 s of an H100."]}}